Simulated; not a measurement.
{"formula": "CoCrO4", "space_group": "Cmcm", "property": "lattice thermal conductivity", "of": {"temperature_K": 600}, "method": {"name": "the phonons' Boltzmann equation with three-phonon, four-phonon and isotope scattering but none by spins, and wave-like tunnelling between branches, on forces from r²SCAN+U", "program": "The DFT code, phono3py 4.13 and FourPhonon 1.3, with our own scripts for the force constants", "known_error": "In our test of r²SCAN near 300 K on 44 crystals that are bonded in three dimensions, it lay typically 13% above single crystals' measured values and 50% above polycrystals', and one in ten was off by a factor of 2. None of those was a metal or a magnet, or held hydrogen."}, "notes": ["Those differ slightly, which adds to the error of any difference between the runs, and can by itself fail a check.", "The conductivity is a mean over directions, for the perfect lattice as it is at 0 K, whether or not that survives to this temperature.", "The force constants were fitted to the forces in 58 randomly displaced supercells, with Born charges found by perturbation theory with PBEsol+U, on the crystal as relaxed in that, with a U of 3.32 eV on Co and 2.8 eV on Cr.", "The strongest bonds set the cubic forces' share, which says little of a loosely held atom.", "The carriers' medians are weighted by the heat that each mode carries, and that of the free path needn't be the product of the other two. These medians follow whichever modes still carry the heat, so more scattering can raise them.", "Branches are counted from the lowest at each wavevector.", "The phonons' mesh has 630 wavevectors, and a listed mode's share of the heat is that of all its equivalent wavevectors together. The modes nearest Γ also stand for the longer waves that the mesh misses, so their shares, and those of the lowest frequencies, depend on the mesh.", "Tunnelling between branches is in the conductivity, and is left out of the shares of the heat and of the medians.", "The grains' walls are taken to scatter every phonon. The values by axis within one grain have the bulk crystal's tunnelling.", "An element's sites are numbered in the order in which the structure lists them.", "The heat capacity and the diffusivity too are the vibrations' alone.", "Wavevectors q are in the reciprocal axes of the conventional cell.", "The remaining notes are on the crystal's structure and ground state.", "In our tests on oxides, the gap in r²SCAN with a U missed measured ones by 0.5 eV on average, and was about as often too wide as too narrow.", "r²SCAN+U can choose the wrong magnetic order, or give one to a crystal that really has none."], "structure": {"cell": {"a": 5.504, "b": 8.242, "c": 6.291}, "sites": [["Co", "4a", 0, 0, 0], ["Cr", "4c", 0, 0.359, 0.25], ["O", "8f", 0, 0.2455, 0.0418], ["O", "8g", 0.2527, 0.4753, 0.25]], "relaxed_in": "r²SCAN+U (U = 2.3 eV on Co and 1 eV on Cr)", "starting_structure": "a measured one from the Crystallography Open Database"}, "values": {"conductivity_W_per_m_K": 4.1, "conductivity_by_axis_W_per_m_K": {"a": 5.2, "b": 3.6, "c": 3.6}, "isotopically_pure_conductivity_W_per_m_K": 4.1, "conductivity_in_100_nm_grains_W_per_m_K": 3.3, "conductivity_by_axis_within_one_100_nm_grain_W_per_m_K": {"a": 4.2, "b": 2.8, "c": 3.0}, "frequency_below_which_heat_is_carried_in_100_nm_grains_cm-1": {"50%": 93, "90%": 221}, "percent_of_heat_by_the_lowest_three_branches_in_100_nm_grains": 72, "lattice_thermal_diffusivity_mm2_per_s": 1.3, "isochoric_heat_capacity_MJ_per_m3_K": 3.14, "heat_carriers": {"median_free_path_nm": 13, "median_speed_km_per_s": 3.1, "median_lifetime_ps": 3.9, "percent_of_heat_capacity_that_carries_half_the_heat": 1.3}, "frequency_below_which_heat_is_carried_cm-1": {"50%": 79, "90%": 200}, "percent_of_heat_by_frequency_cm-1": {"0 to 50": 27, "50 to 100": 37, "100 to 150": 20, "150 to 200": 6, "200 to 250": 4, "250 to 300": 2, "over 300": 5}, "percent_of_heat_by_branch": {"1": 28, "2": 23, "3": 26, "4": 3, "5": 3, "6": 2, "7 to 36": 14}, "modes_that_carry_the_most_heat": [{"branch": 3, "at": "q = (1/9, 0, 0)", "equivalent_wavevectors": 2, "frequency_cm-1": 49, "speed_km_per_s": 7.2, "lifetime_ps": 16, "percent_of_heat": 3.2}, {"branch": 3, "at": "q = (0, 1/5, 0)", "equivalent_wavevectors": 2, "frequency_cm-1": 44, "speed_km_per_s": 5.3, "lifetime_ps": 20, "percent_of_heat": 2.9}, {"branch": 3, "at": "q = (1/9, 1/5, 0)", "equivalent_wavevectors": 4, "frequency_cm-1": 64, "speed_km_per_s": 6.2, "lifetime_ps": 9.1, "percent_of_heat": 2.8}, {"branch": 1, "at": "q = (1/9, 0, 1/7)", "equivalent_wavevectors": 4, "frequency_cm-1": 32, "speed_km_per_s": 3.1, "lifetime_ps": 31, "percent_of_heat": 2.4}, {"branch": 1, "at": "q = (1/9, 0, 0)", "equivalent_wavevectors": 2, "frequency_cm-1": 22, "speed_km_per_s": 3.2, "lifetime_ps": 53, "percent_of_heat": 2.1}, {"branch": 1, "at": "q = (0, 1/5, 0)", "equivalent_wavevectors": 2, "frequency_cm-1": 26, "speed_km_per_s": 3.2, "lifetime_ps": 37, "percent_of_heat": 1.9}, {"branch": 3, "at": "q = (1/9, 1/5, 1/7)", "equivalent_wavevectors": 8, "frequency_cm-1": 75, "speed_km_per_s": 5.7, "lifetime_ps": 3.9, "percent_of_heat": 1.8}, {"branch": 3, "at": "q = (0, 0, 1/7)", "equivalent_wavevectors": 2, "frequency_cm-1": 38, "speed_km_per_s": 4.9, "lifetime_ps": 16, "percent_of_heat": 1.7}], "heat_capacity_weighted_anharmonic_linewidth_percent_of_frequency": 3.9, "cubic_forces_at_classical_thermal_displacements_percent_of_harmonic": 20, "four_phonon_percent_of_heat_carrying_phonons_scattering": 12, "tunnelling_percent_of_conductivity": 10}, "ground_state": {"method": "r²SCAN+U", "program": "dft", "energy_above_hull_meV_per_atom": 0, "magnetic_order": "antiferromagnetic"}, "notes_on_the_results": {"notes": ["The forces are those of the antiferromagnetic state that was calculated, at 0 K. Its spins or orbitals then have less symmetry than the crystal, so the fit averages the force constants over their domains, and misses the harmonic forces by 0.6%. Heat that the spins carry is left out, and so is their scattering of phonons. That scattering would lower the lattice's part, above all where the spins are disordered. In our test at 300 K, MnF₂, MnO and MnTe, and NiO and Fe₂O₃ with a U, came out at 0.7 to 1.4 times their measured conductivities, but Cr₂O₃ at 3.4 times.", "The conductivity would be 15% higher without four-phonon scattering, and unchanged in the relaxation-time approximation.", "Our own correction for the longest sound waves, which phono3py's mesh samples poorly, gives 11% of the conductivity.", "Tunnelling isn't calculated again for the mean values without four-phonon scattering, with one isotope of each element and in grains, but is held at 0.41 W/(m K).", "By the fitted force constants, the lowest optical mode at Γ is 137 cm⁻¹, moving the atoms mostly along c, with 60% of its kinetic energy on O (58% on O1) and 40% on Cr; and the lowest mode of the waves that double the cell, at q = (1/2, 1/2, 0), is 89 cm⁻¹, moving the atoms mostly along b, with 40% of its kinetic energy on Co, 34% on O (20% on O1 and 15% on O2) and 26% on Cr.", "A separate calculation of its harmonic spectrum, by frozen waves, found no imaginary mode at its own wavevectors."]}, "run_times": {"this_property": ["Drawing of randomly displaced supercells: 2 s on 4 vCPUs (AMD EPYC).", "r²SCAN+U single point, 55 runs (spin-polarised): from 66 s (72 atoms, 2×2×2 k-mesh) to 18 min (120 atoms, 2×2×2 k-mesh) on 16 vCPUs, summing to 6.1 h.", "r²SCAN+U single point, with its SCF unconverged, 7 runs (spin-polarised): from 9.3 min (72 atoms, 2×2×2 k-mesh) to 40 min (120 atoms, 8 k-points) on 16 vCPUs (AMD EPYC), summing to 2.5 h.", "r²SCAN+U single point, 7 runs (spin-polarised): from 20 min (72 atoms, 2×2×2 k-mesh) to 77 min (120 atoms, 8 k-points) on 32 vCPUs, summing to 5.4 h.", "PBEsol+U single point, 4 runs (24 atoms, spin-polarised): from 8 s (24 k-points, light settings) to 22 s (36 k-points) on 4 vCPUs (AMD EPYC), summing to 60 s.", "PBEsol+U single point (24 atoms, 140 k-points, spin-polarised): 44 s on 16 vCPUs (Intel Xeon).", "PBEsol+U search for the lowest filling of the orbitals, 2 runs (24 atoms, 12 k-points, spin-polarised, light settings): 8 s to 2.0 min each on 4 vCPUs (AMD EPYC).", "PBEsol+U relaxation (24 atoms, 36 k-points, spin-polarised, 6 steps): 13 s on 16 vCPUs (AMD EPYC).", "PBEsol+U single point with band energies, 4 runs (24 atoms, 140 k-points, spin-polarised): from 17 s (bands at 20 k-points) to 23 s (bands at 103 k-points) on 16 vCPUs (AMD EPYC), summing to 79 s.", "PBEsol+U DFPT permittivity and Born charges with their ground state (24 atoms, 60 k-points, 240-point k-mesh for the field's response in a reduced basis, spin-polarised): 7.1 min on 16 vCPUs (AMD EPYC).", "phono3py and FourPhonon, phonon Boltzmann transport with three-phonon scattering and randomly sampled four-phonon processes, after a fit of force constants to given forces (12 atoms, 630 three-phonon q-points): 3.9 min on 16 vCPUs (AMD EPYC).", "Together these used 313 vCPU-hours."]}}